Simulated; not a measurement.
{"formula": "NaYbIrH6", "space_group": "F-43m", "property": "spin–orbit splittings at the band edges", "method": {"name": "r²SCAN with spin–orbit coupling", "program": "dft", "known_error": "In our tests on 11 semiconductors with no atom heavier than tellurium, r²SCAN's split-off energies were typically 5% under the measured ones (in Carrier and Wei, arXiv:cond-mat/0403409), while its gaps are usually too narrow, and its spin splittings have had only one test against measurement (Sakano et al., arXiv:1205.3005)."}, "notes": ["The bands, and so the gap, were made self-consistent with spin–orbit coupling, with no atom moved.", "The remaining notes are on the crystal's structure and ground state.", "r²SCAN binds trivalent Yb too weakly, by about 0.6 eV for each Yb atom beyond its usual error, and divalent YbCl₂ by 0.4, in our tests against measurement.", "r²SCAN puts ytterbium's filled 4f states too high, so the real gap may be much wider than r²SCAN's."], "values": {"r²SCAN_gap_without_the_coupling_eV": 0.07, "r²SCAN_gap_with_the_coupling_eV": 0.0}, "structure": {"cell": {"a": 7.128}, "sites": [["Na", "4a", 0, 0, 0], ["Yb", "4b", 0.5, 0.5, 0.5], ["Ir", "4c", 0.25, 0.25, 0.25], ["H", "24g", 0.0152, 0.25, 0.25]], "relaxed_in": "r²SCAN", "starting_structure": "a guess, made by putting other elements into another crystal's structure, and relaxing or resizing it with learned potentials"}, "ground_state": {"method": "r²SCAN", "program": "dft", "energy_above_hull_meV_per_atom": 0, "magnetic_order": "none"}, "notes_on_the_results": {"notes": ["With the coupling any gap is under 0.05 eV in this functional, so there are no band edges to tell of.", "The remaining notes are on the crystal's structure and ground state.", "Spin–orbit coupling takes the ground state's density of states at the Fermi level from 0.00 to 1.96 per eV per atom."]}, "run_times": {"this_property": ["r²SCAN+SOC single point with band energies (9 atoms, 7×7×7 k-mesh, with a search for the band edges over many further k-points): 8 s on 16 vCPUs (AMD EPYC)."]}}